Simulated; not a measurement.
{"title": "Diffusion of Li through IrO₂, by Ir vacancies", "series": ["Guests in IrO₂, on the Ir site", "Li in conducting borides, oxides and phosphides, on a metal's site"], "method": "Plane-wave PAW DFT in our DFT code, in a neutral periodic cell of the ideal crystal, of fixed size, at 0 K, with no zero-point energy or spin–orbit coupling. The learned potentials PET-MAD-S 1.6 and PET-OMat-S 1.0 proposed starting structures, and give none of the values. r²SCAN relaxed them with quicker settings: a 2×2×2 k-mesh, a smearing of 0.2 eV, coarser grids, larger cores for a host's late metals, and plane waves that fade out around 390 eV. r²SCAN's energies are single points at those structures, on a 5×5×5 mesh (interpolated from a coarser one) with that cutoff at 570 eV and a search for lower electronic and magnetic states, and are extrapolated from a smearing of 0.1 eV to none. PBEsol, RPBE and optB86b-vdW gave single points on the coarse mesh, with spin only where r²SCAN has moments and with those structures stretched to each one's own lattice, and take r²SCAN's correction for the mesh.", "search": "As the barrier was high, each potential led a search of its own. In the one that is kept, the potential found 25 forms and tried 179 paths between them. Over both, r²SCAN made 37 relaxations, screened the saddles that could matter by single points, and made 30 climbing-image elastic bands, from bent starts. No saddle's vibrations were calculated. The search allows one vacancy, within 5.7 Å of the guest, and at most one host atom on a wrong site, so it leaves out clusters of vacancies. This is diffusion through the perfect lattice, while in a real film grain boundaries are often much faster.", "definitions": "The migration barrier is the highest saddle of the lowest path found on which the guest can travel without end, over the defect's lowest form. The pair has to travel as a whole, so the vacancy must also get round the guest, or leave it and come back. A binding energy is positive where the two attract. The activation energies are the highest saddle over the lone guest on its site, with and without the cost of making the vacancy, and hold at low temperature while few guests are paired. But where a vacancy costs less than the binding energy, most guests on these sites are paired in equilibrium, so the one with equilibrium vacancies counts from the pair, and equals the migration barrier. Clusters aren't allowed for. A guest that prefers another sort of site has to pay that difference too. A removed host atom goes to a reservoir at either of two limits. Each is where the host meets that pure element (face-centred cubic Ir; O₂ gas) or, if that comes first, where the other element's vacancies cost nothing. Each method has its own limits, which are named as in r²SCAN. These are outer bounds, which ignore antisites, the host's other compounds and any that the guest would form. A relaxation volume is by how much the defect would swell the crystal at a fixed shape (which the bulk modulus also assumes), and directions are on the conventional cell's three axes.", "known_errors": "Against measurements, the main method's activation energies with equilibrium vacancies, taken at a pure element's chemical potential or midway between the two and not at these records' narrower limits, were 51% off on average (2.25 eV, and at worst 101% too high, for Mo in MoSi₂) for 10 cases in TiC, ZrC, NbC, NiAl, MoSi₂, TiSi₂, CoSi₂ and TiN, and 9 were too high. That misses our mark for the values. The other functionals erred alike. The cell's size and the search's limits explain a part. The rest, which wasn't tested, is probably that real samples are off stoichiometry, and diffuse by clusters of defects or along boundaries. So diffusion in a real film may be many decades faster. The barrier wasn't checked apart from the other terms. In tests, a final mesh 1.6 times as dense moved 9 barriers by 0.01 eV on average (0.4% of their size, and 0.03 eV at most), and 21 vacancies' formation energies by 0.03 eV on average (1.4% of their size, and 0.13 eV at most). Cells of twice the size moved 14 barriers by 0.09 eV on average (3.0% of their size, and 0.39 eV at most), and 12 vacancies' formation energies by 0.07 eV on average (2.3% of their size, and 0.29 eV at most). VASP in our DFT code's place moved 7 barriers by 0.01 eV on average (0.3% of their size, and 0.02 eV at most), and 4 vacancies' formation energies by 0.01 eV on average (0.3% of their size, and 0.02 eV at most). The search can miss a lower path or form. Of 53 routes that a test searched again, twice as hard and with other potentials, 4 ended with a saddle or a resting form over 0.1 eV lower, and 2 with one that much higher, by up to 23% of the barrier. Binding energies are less sure in proportion. The denser mesh moved 7 of them by 0.03 eV on average (9% of their size, and 0.06 eV at most), and the larger cells moved 10 by 0.04 eV (10%, and 0.14 eV at most).", "doubts": ["Some of these results are doubtful; see the notes after them."], "host": {"name": "IrO₂", "structure": "rutile", "space_group": "P4_2/mnm (136)", "r²SCAN lattice constants, Å": [4.488, 4.488, 3.161], "r²SCAN bulk modulus, GPa": 305, "supercell": "144 sites, at least 12.69 Å from their images", "formation energy, eV per atom": {"r²SCAN": -0.95, "PBEsol": -0.88, "RPBE": -0.61, "optB86b-vdW": -0.95}, "r²SCAN mean Bader charges, e": {"Ir": 1.86, "O": -0.93}, "r²SCAN chemical potentials, in eV from the pure elements'": {"Ir-rich": {"Ir": 0.0, "O": -1.43}, "O-rich": {"Ir": -2.86, "O": 0.0}}}, "values": {"migration barrier, eV": {"r²SCAN": 3.78, "PBEsol": 3.74, "RPBE": 3.35, "optB86b-vdW": 3.66}, "vacancy's formation energy, eV": {"against pure Ir": {"r²SCAN": 3.88, "PBEsol": 2.99, "RPBE": 2.2, "optB86b-vdW": 3.08}, "Ir-rich": {"r²SCAN": 3.88, "PBEsol": 2.99, "RPBE": 2.2, "optB86b-vdW": 3.08}, "O-rich": {"r²SCAN": 1.02, "PBEsol": 0.34, "RPBE": 0.38, "optB86b-vdW": 0.24}}, "activation energy with equilibrium vacancies, eV": {"Ir-rich": {"r²SCAN": 7.63, "PBEsol": 6.71, "RPBE": 5.52, "optB86b-vdW": 6.72}, "O-rich": {"r²SCAN": 4.77, "PBEsol": 4.06, "RPBE": 3.7, "optB86b-vdW": 3.88}}, "binding energy of the lowest pair, eV": {"r²SCAN": 0.03, "PBEsol": 0.02, "RPBE": 0.03, "optB86b-vdW": 0.02}, "activation energy at a fixed concentration of vacancies, eV": {"r²SCAN": 3.75, "PBEsol": 3.72, "RPBE": 3.32, "optB86b-vdW": 3.64}, "r²SCAN binding energy of a pair 5.71 Å apart, eV": -0.03, "the path's highest hop that moves the guest": {"in which": "the guest moves 4.49 Å", "its top over the lowest pair, eV": {"r²SCAN": 1.45, "PBEsol": 1.38, "RPBE": 1.29, "optB86b-vdW": 1.39}}, "directions": "That barrier is for travel along [1 -1 0] or any equivalent. A vacancy that goes further than 5.7 Å from the guest wasn't tried, and might open more directions at that barrier.", "migration barrier in all three dimensions (an upper bound), eV": {"r²SCAN": 4.31, "PBEsol": 4.35, "RPBE": 3.76, "optB86b-vdW": 4.19}, "agreement": "r²SCAN, PBEsol, RPBE and optB86b-vdW put the migration barrier from 3.35 to 3.78 eV, a spread of 11% of r²SCAN's value."}, "rates": {"about": "Each is log₁₀ of a rate in s⁻¹, as ν exp(−E/kT) with that functional's energy. ν is 4.1 THz, the frequency in a sine-shaped well of the limiting hop's r²SCAN height, length and mass. That leaves out the entropy and the number of equivalent hops, which can add two or more decades, and an error of 0.1 eV is 0.75 decades at 400 °C.", "one pair's passages over the highest saddle": {"100 °C": {"r²SCAN": -38.5, "PBEsol": -37.9, "RPBE": -32.6, "optB86b-vdW": -36.8}, "400 °C": {"r²SCAN": -15.7, "PBEsol": -15.4, "RPBE": -12.4, "optB86b-vdW": -14.8}, "800 °C": {"r²SCAN": -5.1, "PBEsol": -4.9, "RPBE": -3.1, "optB86b-vdW": -4.6}}}, "the lowest form, in r²SCAN": {"form": "The guest is on a site of Ir, 0.0 Å from its centre. Empty site: Ir (5.5 Å from the guest).", "guest's nearest atoms' distances, Å": {"O": [2.01, 2.01, 2.02, 2.03, 2.03, 2.04]}, "guest's Bader charge, e": 0.9, "guest's Bader volume, Å³": 2.7, "guest's moment, μB": 0.0, "relaxation volume, Å³": -6.5, "atoms around the guest (x y z from it, Å)": "O 1.43 1.41 0.00; O -1.42 -1.42 0.00; O -0.87 0.87 -1.60; O 0.87 -0.87 1.61; O 0.87 -0.88 -1.61; O -0.89 0.87 1.61; Ir 0.00 0.00 -3.11; Ir 0.00 0.00 3.11; O -1.37 3.08 0.03; O 1.37 -3.08 -0.01; O 3.08 -1.37 0.00; O -3.09 1.37 -0.01"}, "the highest saddle, in r²SCAN": {"on a hop in which": "an atom of Ir moves 2.36 Å", "that atom's nearest atoms' distances, Å": {"O": [1.8, 1.85, 1.99, 2.05, 2.32]}, "guest's nearest atoms' distances, Å": {"O": [1.87, 1.91, 2.03, 2.04, 2.06, 2.15]}, "guest's Bader charge, e": 0.9, "guest's Bader volume, Å³": 2.7, "guest's moment, μB": 0.0, "relaxation volume, Å³": -2.5, "atoms around the guest (x y z from it, Å)": "O -1.43 -1.20 -0.07; O 0.89 -0.67 1.56; O 0.89 -0.65 -1.70; O 1.30 1.56 0.15; O -0.86 1.07 1.53; O -0.76 1.16 -1.64; Ir 0.67 2.51 -1.31; Ir 0.02 0.23 3.05; O 1.38 -2.85 -0.07; Ir 0.02 0.19 -3.21; O 3.12 -1.15 -0.07; Ir 2.25 -1.99 1.53; Ir -2.26 -2.01 1.48; O -1.20 3.21 -0.12; Ir 2.24 -1.99 -1.66; Ir -2.25 -2.02 -1.63; O -3.07 1.62 -0.07"}, "path": {"about": "Energies here are r²SCAN's with the quicker settings, over form A, which is the lowest with the final ones. These hops can be repeated without end, and each round advances the guest by 3.17 Å along [1 -1 0] on average.", "forms": {"A": {"energy, eV": 0.0, "form": "The guest is on a site of Ir, 0.0 Å from its centre. Empty site: Ir (5.5 Å from the guest)."}, "B": {"energy, eV": 0.08, "form": "The guest is on a site of Ir, 0.0 Å from its centre. Empty site: Ir (4.5 Å from the guest)."}, "C": {"energy, eV": 2.31, "form": "The guest is on a site of Ir, 0.02 Å from its centre. Empty or shared sites: Ir (3.5 Å from the guest), Ir (4.5 Å from the guest). An atom of Ir (3.7 Å from the guest) lies off the sites, 1.84 Å from an atom of O."}, "D": {"energy, eV": 0.61, "form": "The guest is on a site of Ir, 0.09 Å from its centre. Empty site: Ir (3.6 Å from the guest)."}}, "hops": [{"from": "B", "to": "C", "in which": "an atom of Ir moves 2.36 Å", "top, eV": 3.87}, {"from": "C", "to": "D", "in which": "an atom of Ir moves 1.25 Å", "top, eV": 3.03}, {"from": "D", "to": "C", "in which": "an atom of Ir moves 1.25 Å", "top, eV": 3.03}, {"from": "C", "to": "B", "in which": "an atom of Ir moves 2.36 Å", "top, eV": 3.87}, {"from": "B", "to": "B", "in which": "the guest moves 4.49 Å", "top, eV": 1.46}]}, "notes_on_the_results": {"doubts": ["The final run for the highest saddle fell 0.11 eV into another electronic or magnetic state, and the atoms weren't relaxed again.", "The final run for another saddle fell 0.08 eV into another electronic or magnetic state, and the atoms weren't relaxed again."]}, "run_times": ["r²SCAN relaxation of the perfect supercell, in our DFT code (144 atoms): 59 s on 16 vCPUs (AMD EPYC).", "r²SCAN single points at the full cutoff, on the fine mesh with a search for lower electronic states, and on the coarse mesh, in our DFT code, 3 runs (143 to 144 atoms): 539 to 2,387 s each on 32 vCPUs (AMD EPYC).", "single points in PBEsol, RPBE, optB86b-vdW, in our DFT code, 3 runs (143 to 144 atoms): 159 to 240 s each on 8 vCPUs (AMD EPYC).", "relaxations of a reference crystal or molecule in each functional, in our DFT code, 8 runs (1 to 6 atoms): 8 to 46 s each on 8 vCPUs (AMD EPYC).", "a search for forms and paths with the learned potential PET-MAD-S 1.6, which only proposes structures (143 atoms): 4,418 s on 8 vCPUs (AMD EPYC).", "a stretch of the search for the lowest path, which is many r²SCAN relaxations and elastic bands, in our DFT code, 7 runs (143 atoms): 1,421 to 4,644 s each on 16 vCPUs (AMD EPYC, Intel Xeon).", "a search for forms and paths with the learned potential PET-OMat-S 1.0, which only proposes structures (143 atoms): 3,201 s on 8 vCPUs (Intel Xeon).", "a stretch of the search for the lowest path, which is many r²SCAN relaxations and elastic bands, in our DFT code (143 atoms): 506 s on one H100.", "r²SCAN single points at the full cutoff, on the fine mesh with a search for lower electronic states, and on the coarse mesh, in our DFT code, 5 runs (143 atoms): 153 to 214 s each on one H100.", "single points in PBEsol, RPBE, optB86b-vdW, in our DFT code (143 atoms): 154 s on one H100.", "a search for single sites' forms with the learned potential PET-MAD-S 1.6, which only proposes structures, 2 runs (143 to 144 atoms): 147 to 1,328 s each on 4 vCPUs (AMD EPYC).", "r²SCAN relaxations of one site, in our DFT code, 2 runs (143 to 144 atoms): 71 to 86 s each on 8 vCPUs (AMD EPYC, Intel Xeon)."]}